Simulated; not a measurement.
{"fragment": "I", "formula": "I", "face": "Ni₂Al₃(10-11)", "about": "Part of a network of reactions for the thermal atomic layer deposition of Ni2Al3 on itself. The slab was cut from the crystal at rev-vdW-DF2's lattice (a = 4.023, c = 4.895 Å), and is 8.5 Å thick, with its lowest 56% of atoms held and Al outermost. In rev-vdW-DF2 it had the lowest surface energy of 27 endings of 9 low-index faces that aren't polar, each in its smallest cell, at chemical potentials midway between those of the film's equilibria with its two neighbouring solids. In rev-vdW-DF2's tests of this slab with Cl, CO and an adatom, a finer k-mesh than the energies' moved an energy of adsorption by up to 0.01 eV (0.9%), a wider cell (where the site was the same) by 0.01 eV (0.9%), and more held layers by 0.04 eV (2.9%), where the percentages are of those energies' mean size.", "method": "Plane-wave PAW DFT. rev-vdW-DF2 made the structures and vibrations, from starts that learned potentials proposed, and r²SCAN+rVV10, optB88-vdW and RPBE are single points on those structures. optB88-vdW is close kin to rev-vdW-DF2, so their agreement shows little, and RPBE has no dispersion, so it binds large fragments too weakly. A star marks what is adsorbed. Each fragment is alone in its cell on a clean face, where a film that grows is crowded and rough. Energies are electronic, with no zero-point energy unless they say so. The slab is Al60Ni30, with its lowest 50 atoms held, in a cell of 1.21 nm² by 25 Å, with a dipole correction. Its k-mesh is 2×2 shifted for structures and 3×3 for energies, which are extrapolated from a Gaussian smearing of 0.2 eV. Each energy had a search for lower electronic states. rev-vdW-DF2's also tested for a magnet, and the other methods have spin only where it found one. Free molecules and solids were relaxed in rev-vdW-DF2 too, in cells and meshes of their own, and each method has one cutoff for them and the slab. Atoms count as bonded within 1.22 times the sum of their covalent radii plus 0.1 Å, and hollows of different stacking aren't told apart. Wavenumbers are with the slab held still, so by the reduced mass the stretch of a bond to one of its atoms is too low, by up to about half where that atom is much the lighter.", "search": "The learned potential PET-MAD relaxed 32 starts, which were made by docking it at random sites. Another learned potential relaxed 48 more starts. DFT relaxed 2 of the proposed structures.", "known_errors": ["Against 9 binding energies of H, O and small molecules on Ru, Rh and Ir, derived from measurements, the mean absolute error was 0.33 eV (29% of the mean size) in rev-vdW-DF2, 0.49 (43%) in r²SCAN+rVV10, 0.33 (29%) in optB88-vdW and 0.29 (25%) in RPBE. In rev-vdW-DF2, all of them were too strong. RPBE's error is mostly that of NH₃ and two alkanes, which it binds too weakly or not at all. In rev-vdW-DF2, 7 differences between them of over 0.2 eV (0.61 on average) were 25% off, and 100% had the right sign. So rev-vdW-DF2 missed our pass mark (0.2 eV and 25%, with differences under 50% off and 85% right in sign). Trends between faces are barely tested. No measured case had a halogen, a precursor or a large ligand, or was on Mo or a compound.", "A random 75 early fragments were searched again, about three times as hard and from another seed. In rev-vdW-DF2 that found a state over 0.1 eV lower (3% of a mean formation energy) in 6 of them, by at most 0.8 eV. The larger ones among them had had about 50 to 65 starts on PET-MAD, where later ones have 112."], "adsorption_energy_eV": {"reaction": "I(g) → I*", "unpaired_electrons_in_the_gas": 1, "rev-vdW-DF2": -3.35, "r²SCAN+rVV10": -3.45, "optB88-vdW": -3.36, "RPBE": -2.94, "range": "0.51 eV, 16% of their mean size (0.10 eV without RPBE)", "signs": "agree"}, "formation_energy_eV": {"reaction": "HI(g) → I* + 0.5 H2(g)", "rev-vdW-DF2": -2.23, "r²SCAN+rVV10": -2.36, "optB88-vdW": -2.29, "RPBE": -1.91, "range": "0.45 eV, 20% of their mean size (0.13 eV without RPBE)", "signs": "agree"}, "desorption": {"about": "Whole, by detailed balance with an ideal gas, assuming that every collision sticks with no barrier, on 15 sites a nm². It may react sooner. The adsorbate's atoms vibrate harmonically on a rigid slab, with imaginary modes and those under 50 cm⁻¹ raised to that, which understates the entropy of what is loosely bound.", "°C": [200, 300, 400], "rev-vdW-DF2_zero_point_change_on_adsorbing_eV": 0.01, "free_energy_of_adsorption_at_10_Pa_eV": {"rev-vdW-DF2": [-2.38, -2.17, -1.97], "r²SCAN+rVV10": [-2.47, -2.27, -2.07], "optB88-vdW": [-2.39, -2.18, -1.98], "RPBE": [-1.97, -1.76, -1.56]}, "log10_rate_constant_per_s": {"rev-vdW-DF2": [-21.5, -15.3, -11.0], "r²SCAN+rVV10": [-22.5, -16.1, -11.7], "optB88-vdW": [-21.6, -15.4, -11.1], "RPBE": [-17.1, -11.7, -7.9], "range": [5.4, 4.4, 3.8], "range_without_RPBE": [1.0, 0.8, 0.7]}}, "in_rev-vdW-DF2": {"bonded": "I to 2 Al", "bonds_to_the_slab_Å": {"I1–Al(s)": [2.83, 2.83]}, "bader_charge_e": -0.73, "work_function_eV": {"clean": 3.87, "with_it": 4.08}, "largest_move_of_a_slab_atom_Å": 0.28, "wavenumbers_cm-1": "35 42 103", "structure_Å": "I1 0.00 0.00 2.54; Al(s) -1.39 -0.48 0.13; Al(s) 1.40 0.38 0.11"}, "run_times": ["a search for a fragment's poses with the learned potential PET-MAD (91 atoms): 83 s on 16 vCPUs (AMD EPYC).", "relaxations with a learned potential, and not DFT (91 atoms): 4 s on one shared H100.", "rev-vdW-DF2 relaxation of a slab, 3 runs (90 to 91 atoms): 31 to 57 s each on 16 vCPUs (AMD EPYC).", "rev-vdW-DF2 single point on a slab, with a search for lower electronic states, 3 runs (90 to 91 atoms): 43 to 650 s each on 16 vCPUs (AMD EPYC, Intel Xeon).", "r²SCAN+rVV10 single point on a slab, with a search for lower electronic states, 2 runs (90 to 91 atoms): 124 to 135 s each on 16 vCPUs (AMD EPYC).", "optB88-vdW single point on a slab, with a search for lower electronic states, 2 runs (90 to 91 atoms): 32 to 132 s each on 16 vCPUs (AMD EPYC, Intel Xeon).", "RPBE single point on a slab, with a search for lower electronic states, 2 runs (90 to 91 atoms): 39 to 42 s each on 16 vCPUs (AMD EPYC).", "rev-vdW-DF2 force constants of an adsorbate by finite differences in the DFT code (91 atoms): 113 s on 16 vCPUs (Intel Xeon)."]}